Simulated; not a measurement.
{"series": "Knocking N, kicked with any ligands of its own, off bare β-Si₃N₄(10-10), along the normal, after a modification (added HF)", "what_changes": "the coverage, and with it the site", "about": "These values are gathered from the members' own records, and the series may have further members that aren't given here. A pair of members is compared in the methods that have both. The methods disagree on it if two put it in opposite orders, each by more than any stated margin, and it's otherwise too close to tell if one is within that margin. Signs are counted likewise. A percentage is null where the mean size is within the margin. Agreement between methods doesn't show that they're right.", "quantities": [{"quantity": "the least kick that takes it off, in eV", "methods_and_checks": ["Molecular dynamics in r²SCAN in VASP, on few k-points, with each threshold found to within 3%. Where surfaces are compared, each has one site, chosen for its few bonds to the host, and beside a foreign atom if any is. It needn't be the easiest site. A group's atoms all get the same velocity, and the threshold for a recoil of just one of them could be quite different. A sample was searched again in other functionals. Three thresholds in r²SCAN were checked against electron-beam damage. A threshold's largest part is the energy to free an atom, which was checked by 24 elements' cohesive energies, without zero-point or spin–orbit terms. In r²SCAN those are a mean of 0.36 eV (6%) off, and the differences between elements 0.51 eV (25%), of which 94% have the right sign. The three thresholds meet the marks that were set beforehand, and those differences miss theirs, of 20%. Neither check has a surface of this sort, so it's unchecked."], "members": [{"member": "none: N from atom 72, with 2 bonds to Si", "r²SCAN": 9.72}, {"member": "1 in the cell, or 0.8 per nm²: NH from atom 84, with 2 bonds to Si", "r²SCAN": 8.98}, {"member": "9 in the cell, or 6.8 per nm²: NH₃ from atom 67, with 0 bonds to the rest", "note": "Its own record lists doubts.", "r²SCAN": 0.48}]}, {"quantity": "the frozen removal energy, in eV", "methods_and_checks": ["In VASP, on few k-points. The energy to take the kicked atoms far away with every atom frozen, theirs and the slab's, as single points on the r²SCAN structure. The slab and the free atoms are each neutral, and each the lowest that a few starting spins led to. The other methods start from r²SCAN's electronic states, and only rVV10 has long-range dispersion. Nothing relaxes, so it's more than a desorption energy. It can't be measured."], "members": [{"member": "none: N from atom 72, with 2 bonds to Si", "r²SCAN": 7.93, "r²SCAN+rVV10": 8.01, "PBEsol": 8.28, "RPBE": 7.47, "HSE06": 7.94}, {"member": "1 in the cell, or 0.8 per nm²: NH from atom 84, with 2 bonds to Si", "r²SCAN": 7.03, "r²SCAN+rVV10": 7.14, "PBEsol": 7.31, "RPBE": 6.3, "HSE06": 7.01}, {"member": "9 in the cell, or 6.8 per nm²: NH₃ from atom 67, with 0 bonds to the rest", "note": "Its own record lists doubts.", "r²SCAN": 0.55, "r²SCAN+rVV10": 0.66, "PBEsol": 0.55, "RPBE": 0.3, "HSE06": 0.47}], "agreement": {"margin": 0.1, "all methods": {"on_each_member's_sign": {"agree": 3, "disagree": 0}, "on_each_pair's_order": {"agree": 3, "disagree": 0}}, "r²SCAN+rVV10 against r²SCAN": {"on_each_member's_sign": {"agree": 3, "disagree": 0}, "on_each_pair's_order": {"agree": 3, "disagree": 0}, "mean_difference": 0.1, "mean_absolute_difference_as_percent_of_the_mean_size": 1.9, "mean_absolute_difference_in_changes_between_members_as_percent_of_their_mean_size": 0.4}, "PBEsol against r²SCAN": {"on_each_member's_sign": {"agree": 3, "disagree": 0}, "on_each_pair's_order": {"agree": 3, "disagree": 0}, "mean_difference": 0.21, "mean_absolute_difference_as_percent_of_the_mean_size": 4.1, "mean_absolute_difference_in_changes_between_members_as_percent_of_their_mean_size": 4.7}, "RPBE against r²SCAN": {"on_each_member's_sign": {"agree": 3, "disagree": 0}, "on_each_pair's_order": {"agree": 3, "disagree": 0}, "mean_difference": -0.48, "mean_absolute_difference_as_percent_of_the_mean_size": 9.3, "mean_absolute_difference_in_changes_between_members_as_percent_of_their_mean_size": 6.5}, "HSE06 against r²SCAN": {"on_each_member's_sign": {"agree": 3, "disagree": 0}, "on_each_pair's_order": {"agree": 3, "disagree": 0}, "mean_difference": -0.03, "mean_absolute_difference_as_percent_of_the_mean_size": 0.7, "mean_absolute_difference_in_changes_between_members_as_percent_of_their_mean_size": 1.2}}}]}